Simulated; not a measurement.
{"formula": "Sc8In", "space_group": "I4/mmm", "property": "electric field gradients and quadrupole couplings", "method": {"name": "r²SCAN", "program": "dft", "known_error": "In our tests on 74 crystals, none a known magnet or with a U, 83 quadrupole couplings lay typically 10% from the measured ones, but small ones can be far off, and in four salts with nearly degenerate d orbitals Fe's Mössbauer splittings were mostly 1.6 to 3 times too large."}, "notes": ["The gradients are for atoms at rest. Vzz is the tensor's principal value of largest size. A coupling is the size of eQVzz/h, for the isotope's tabulated quadrupole moment Q (Stone, IAEA, INDC(NDS)-0833, 2021). A site's number counts its element's sites in the structure's order.", "Spin–orbit coupling is left out, which can move the gradients at and beside In. In our tests it moved some heavy elements' by next to nothing, and Bi's in Bi₂Se₃ by over half.", "The gradients are those of the magnetic state, whose order, uneven filling of the orbitals or slight distortion can give a site a gradient or an asymmetry that the structure's symmetry forbids. Where it makes a site's atoms differ, the largest is given. An NQR line leaves out the hyperfine field of that order, which would split it."], "caution": "Some of these results are doubtful; see the notes after them.", "structure": {"cell": {"a": 9.921, "c": 4.461}, "sites": [["Sc", "8h", 0.338, 0.338, 0], ["Sc", "8i", 0.3333, 0, 0], ["In", "2a", 0, 0, 0]], "relaxed_in": "r²SCAN", "starting_structure": "a calculated one from the Alexandria database"}, "values": {"sites": {"Sc1": {"Vzz_1e21_V_per_m2": 0.9, "asymmetry": 0.9, "isotope": "45Sc", "quadrupole_coupling_size_MHz": 4.76, "highest_NQR_line_MHz": 0.933}, "Sc2": {"Vzz_1e21_V_per_m2": 0.62, "asymmetry": 0.44, "isotope": "45Sc", "quadrupole_coupling_size_MHz": 3.32, "highest_NQR_line_MHz": 0.698}, "In": {"Vzz_1e21_V_per_m2": -6.32, "asymmetry": 0.0, "Vzz_axis": "along c", "isotope": "115In", "quadrupole_coupling_size_MHz": 118, "highest_NQR_line_MHz": 19.7}}}, "ground_state": {"method": "r²SCAN", "program": "dft", "energy_above_hull_meV_per_atom": 73, "magnetic_order": "antiferromagnetic", "kind_of_order_is_decided_in_this_method": false}, "notes_on_the_results": {"notes": ["By Löwdin's projections, In's p orbital along the axis of Vzz holds 1.07 electrons, and the two across it 1.03 each on average. These counts move charge from anions to cations, so they compare only between sites with like neighbours, and to about 0.03 electron. In our tests an imbalance of under 0.2 electron followed the gradient poorly.", "At Sc1 and Sc2, a coarser mesh of k-points may change the gradient by up to a quarter, or by 0.04 × 10²¹ V/m² where it is small.", "Where the asymmetry is near 1, Vzz's sign and axis say little.", "The remaining notes are on the crystal's structure and ground state.", "The magnetic order is undecided, since the lowest states are too close to rank with confidence. DFT often gives a metal weak moments that the real one lacks, so this one's may not be real.", "In its magnetic order, a distortion shifts atoms by up to 0.03 Å, which is averaged out in the structure that is given."]}, "run_times": {"this_property": ["r²SCAN single point with electric field gradients, 2 runs (36 atoms, spin-polarised): 57 s (54 k-points) and 2.0 min (128 k-points) on 16 vCPUs (AMD EPYC).", "r²SCAN single point (36 atoms, 160 k-points, spin-polarised): 2.5 min on 16 vCPUs (AMD EPYC).", "Together these used 87 vCPU-minutes."]}}